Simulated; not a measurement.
{"formula": "LaCuS2", "space_group": "P2_1/c", "property": "Seebeck coefficient against doping and temperature", "of": {"carriers": "electrons"}, "method": {"name": "Boltzmann equation at a constant relaxation time, on r²SCAN's bands with spin–orbit coupling", "program": "The DFT code and BoltzTraP2 26.3.1"}, "notes": ["BoltzTraP2 interpolated the bands from 221 k-points that symmetry leaves distinct, and misses further points near the edges by about 1 meV.", "Each mass is that of one parabolic band with as many electrons and the same conductivity or Seebeck coefficient.", "The values without an axis are for grains of all orientations side by side. In so low a symmetry the axes are the conductivity's principal ones, which are found anew at each doping and temperature.", "While one sign of carrier conducts, the coefficient depends on how the relaxation time changes with energy, and not on its length. The second set of values has scattering in proportion to the density of states, which in doped crystals missed measurements by more, nearly always falling short, and sometimes had the wrong sign.", "Doping only moves the Fermi level in the static crystal's bands, which is crude at 10²¹ per cm³. Phonon drag and polarons are left out, and whether the crystal can be so doped or so heated isn't calculated.", "The remaining notes are on the crystal's structure and ground state.", "A real form can lie above another if it is made at high pressure or temperature. DFT can also misrank two forms, as r²SCAN puts rutile above anatase, and hcp Co above bcc.", "r²SCAN puts Cu's and Ag's filled d levels too high, so such a compound's gap is typically 0.6 to 1.1 eV too narrow, and can close."], "caution": "Some of these results are doubtful; see the notes after them.", "structure": {"cell": {"a": 6.618, "b": 7.311, "c": 6.929, "beta": 98.05}, "sites": [["La", "4e", 0.1898, 0.0534, 0.301], ["Cu", "4e", 0.4258, 0.6608, 0.4496], ["S", "4e", 0.092, 0.7261, 0.4984], ["S", "4e", 0.4156, 0.1173, 0.725]], "relaxed_in": "r²SCAN", "starting_structure": "a measured one from the Crystallography Open Database"}, "values": {"net_doping_per_cm3": [1e+18, 1e+19, 1e+20, 1e+21], "seebeck_coefficient_microvolt_per_K": {"300 K": [-454, -262, -116, -61], "600 K": [-593, -398, -223, -104], "900 K": [-680, -483, -294, -137]}, "seebeck_coefficient_with_scattering_by_density_of_states_microvolt_per_K": {"300 K": [-384, -193, -38, -13], "600 K": [-486, -290, -110, -19], "900 K": [-562, -364, -175, -40]}, "seebeck_coefficient_by_axis_microvolt_per_K": {"best conducting": {"300 K": [-461, -269, -123, -57], "600 K": [-600, -404, -227, -100], "900 K": [-680, -483, -293, -130]}, "second": {"300 K": [-442, -250, -98, -85], "600 K": [-563, -367, -190, -145], "900 K": [-651, -454, -270, -172]}, "third": {"300 K": [-463, -272, -130, -43], "600 K": [-634, -438, -267, -66], "900 K": [-722, -525, -331, -107]}}, "conductivity_over_relaxation_time_1e18_per_ohm_m_s": {"300 K": [0.04, 0.39, 3.3, 21], "600 K": [0.03, 0.3, 2.7, 19], "900 K": [0.023, 0.23, 2.2, 17]}, "conductivity_over_relaxation_time_by_axis_1e18_per_ohm_m_s": {"best conducting": {"300 K": [0.057, 0.56, 5.0, 34], "600 K": [0.045, 0.45, 4.2, 30], "900 K": [0.035, 0.35, 3.4, 26]}, "second": {"300 K": [0.047, 0.46, 3.5, 16], "600 K": [0.03, 0.29, 2.5, 15], "900 K": [0.02, 0.2, 1.8, 14]}, "third": {"300 K": [0.016, 0.16, 1.4, 14], "600 K": [0.015, 0.15, 1.4, 12], "900 K": [0.014, 0.14, 1.4, 10]}}, "undoped_seebeck_coefficient_microvolt_per_K": {"900 K": -57}, "undoped_seebeck_coefficient_with_scattering_by_density_of_states_microvolt_per_K": {"900 K": -9}, "undoped_seebeck_coefficient_by_axis_microvolt_per_K": {"best conducting": {"900 K": 312}, "second": {"900 K": -475}, "third": {"900 K": -77}}, "undoped_conductivity_over_relaxation_time_1e18_per_ohm_m_s": {"900 K": 0.00041}, "undoped_conductivity_over_relaxation_time_by_axis_1e18_per_ohm_m_s": {"best conducting": {"900 K": 0.00053}, "second": {"900 K": 0.00046}, "third": {"900 K": 0.00025}}, "undoped_carriers_of_each_sign_per_cm3": {"900 K": 9400000000000000.0}, "fermi_level_above_the_conduction_band_bottom_eV": {"300 K": [-0.07, -0.01, 0.09, 0.25], "600 K": [-0.21, -0.09, 0.04, 0.23], "900 K": [-0.4, -0.22, -0.03, 0.19]}, "conductivity_mass_in_electron_masses": {"300 K": [0.7, 0.72, 0.86, 1.3], "600 K": [0.94, 0.95, 1.0, 1.5], "900 K": [1.2, 1.2, 1.3, 1.7]}, "seebeck_mass_in_electron_masses": {"300 K": [0.74, 0.75, 0.93, 2.1], "600 K": [1.1, 1.1, 1.3, 1.9], "900 K": [1.4, 1.4, 1.5, 1.8]}, "highest_power_factor_over_relaxation_time_1e10_W_per_m_K2_s": {"300 K": 7.9, "600 K": 21, "900 K": 32}, "doping_at_that_power_factor_per_cm3": {"300 K": 9e+20, "600 K": 8e+20, "900 K": 8e+20}, "seebeck_coefficient_at_that_power_factor_microvolt_per_K": {"300 K": -65, "600 K": -117, "900 K": -152}, "with_a_coefficient_of_at_least_100_microvolt_per_K": {"highest_power_factor_over_relaxation_time_1e10_W_per_m_K2_s": {"300 K": 4.9}, "doping_at_that_power_factor_per_cm3": {"300 K": 2e+20}, "seebeck_coefficient_at_that_power_factor_microvolt_per_K": {"300 K": -101}}, "gap_of_these_bands_eV": 1.53}, "ground_state": {"method": "r²SCAN", "program": "dft", "energy_above_hull_meV_per_atom": 12, "magnetic_order": "none"}, "notes_on_the_results": {"notes": ["The bands have a gap of 1.53 eV, against a gap of 1.53 eV without spin–orbit coupling. r²SCAN puts empty f bands too low and filled ones too high, so these results would be unreliable if the narrow f bands of La lay near a band edge, which this calculation doesn't tell.", "Within 0.3 eV of their bottom, the conduction bands have minima at Γ (one valley).", "The undoped values hang on the gap, and the coefficient above all on the assumption that electrons and holes have the same relaxation time. At 900 K they hold only for a perfect crystal, since a real one's defects can outnumber so few carriers. At 300 and 600 K the gap is too wide for the sums to give them.", "The highest power factor is sought among the dopings of 10¹⁷ to 10²¹ per cm³ that give the coefficient the carriers' own sign, and leave the Fermi level within 0.5 eV of the gap. At 300 K its coefficient is under 100 μV/K in size, so the carriers' own conduction of heat would leave a poor thermoelectric.", "The remaining notes are on the crystal's structure and ground state.", "The crystal lies 12 meV per atom above another structure of this formula, one from our own calculations in space group Pnma."], "on_the_method": {"known_error": "In our only tests with gaps over 1 eV in r²SCAN, on three oxides and TiCoSb, whose gaps reach 2.2 eV, it fell short of all 14 measured coefficients, typically by a third."}}, "run_times": {"this_property": ["r²SCAN+SOC single point with band energies, 3 runs (16 atoms, 36 k-points): from 45 s (bands at 44 k-points) to 95 s (bands at 121 k-points) on 16 vCPUs (AMD EPYC), summing to 3.4 min.", "BoltzTraP2, band interpolation and Boltzmann transport (16 atoms, 18 bands, 221 irreducible k-points): 5 s on 4 vCPUs (Intel Xeon).", "BoltzTraP2, band interpolation and search for valleys (16 atoms, 18 bands, 221 irreducible k-points): 2 s on 4 vCPUs (Intel Xeon).", "Together these used 55 vCPU-minutes."]}}